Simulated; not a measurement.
{"film": "hydrogenated amorphous silicon nitride (SiN:H) with 20% H", "guest": "Pt", "charge": "0", "method": "Plane-wave PAW DFT in our DFT code, at Γ, in fixed periodic cells with one added atom of the guest. Many starts were proposed by a learned potential, and r²SCAN found every structure here, with a cutoff of 330 eV, coarse grids and a held total spin. Energies are single points at those structures, with a free spin and the program's search for lower electronic states, in r²SCAN, r²SCAN+rVV10 and PBEsol at 570 eV, and in HSE06 and DD-PBE0 at 510 eV. (The cutoffs are smooth, and the program's warnings quote their upper ends, 10% higher.) Another method may prefer another site, spin or path than r²SCAN's. DD-PBE0 is PBE0 with 1/ε∞ of exact exchange, here 0.28. A full shell with a wide gap was tested for a magnetic state only in r²SCAN. There is no spin–orbit coupling, and no thermal or zero-point term. A cell's highest filled and lowest empty Kohn–Sham levels are given where they lie at the guest, shifted for its images, which can put them outside the gap.", "cells": "The film is modelled by 5 periodic cells, with no surface, which were chosen from 12 for a low energy and a wide gap. Each was built from chosen groups, with no dangling bond, by Wooten, Winer and Weaire's bond switching on our own rough springs, at a chosen 2.5 g/cm³, so its chemistry is assumed, and a deposited film has more defects. The learned potential PET-MAD-S 1.6 then relaxed each, with or without a brief anneal, and kept whichever of 40 or more local disturbances lowered it, and r²SCAN+rVV10 relaxed it to zero stress. This record uses 4 of them. Once relaxed, the fourth has one twofold N.", "check_against_measurements": "This film and charge haven't been checked. In the method's main check, which it missed, singly charged ions' barriers in SiO₂ and As₂Se₃ were about a quarter too low. Six looser comparisons were from 56% too low to 31% too high, and four disputed or doubtful measurements were missed by factors of 2 to 9.", "known_errors": "Cells' barriers scatter by a median 21% of their mean. A missed chain leaves a barrier too high, and a missed site too low. Searched twice as hard from another seed, 11 barriers under 2.8 eV moved by a mean of 7% (37% at worst). Higher ones are usually too high: 11 moved by a mean of 12% (39% at worst), mostly downwards. The RPA, at r²SCAN's structures, differed from 113 full shells' barriers by a mean of 4%, and VASP's r²SCAN from 14 barriers by 1%. In cells four times as large, 9 barriers at charge +1 moved by a mean of 1.4%, and 3 other saddles weren't found again. Real films have rarer and deeper traps, and other defects, than a few small cells do.", "film_alone": {"atoms_in_a_cell": {"Si": 44, "N": 62, "H": 26}, "density_g_per_cm3": 2.55, "r²SCAN_permittivity_at_Γ_as_a_median_of_three_cells": {"static": 6.71, "optical": 3.53}, "gap_at_Γ_eV": {"r²SCAN": 4.3, "r²SCAN+rVV10": 4.19, "PBEsol": 3.71, "HSE06": 5.17, "DD-PBE0": 6.19}, "flaws_summed_over_these_cells": {"N with 4 bonds": 1, "N with 2 bonds": 1}}, "definitions": "A cell's barrier is the highest top on the lowest chain of hops found that takes the guest from its lowest site to a site at least 10 Å away, and counts from the lowest site. The search, in r²SCAN, pulled the guest from the low sites in many directions, ran elastic bands between some of them, converged the saddles that mattered, and relaxed to both sides of each. The other methods were run only at the first site and r²SCAN's one or two highest tops, so they can miss their own highest. It's that atom's own barrier, with no field and no other defect. The charge is the whole cell's, and the barrier has no correction for its images. The film's strain energy is that of its atoms as they stand, with the guest taken away, over the untouched film. Its lasting change compares the last site with the first, each emptied and relaxed. Two of the film's atoms count as bonded up to 0.33 Å over their covalent radii's sum, unless both are Si, Ge, B or P and they share two or more N, O or C neighbours. A bond is listed as broken or made only if their distance also changes by over 0.5 Å, and a metal's contacts with metals, Si or Ge aren't listed.", "this_charge's_mean_energy_over_the_stablest_at_mid-gap_eV": {"r²SCAN": 0.0, "HSE06": 0.0}, "mean_barrier_eV": {"r²SCAN": 3.42, "r²SCAN+rVV10": 3.4, "PBEsol": 3.25, "HSE06": 3.32, "DD-PBE0": 3.34}, "methods_spread_percent_of_r²SCAN's": 5, "methods_agree_on_the_cells'_order": true, "rates": {"about": "log₁₀ of the rate a second of such a move, from each method's mean barrier, with an assumed prefactor of 10¹³ a second, no field, and the film and the charge unchanged. An error of 0.2 eV is 1.5 powers of ten at 400 °C.", "100 °C": {"r²SCAN": -33.2, "r²SCAN+rVV10": -32.9, "PBEsol": -30.9, "HSE06": -31.8, "DD-PBE0": -32.1, "r²SCAN's_slowest_and_fastest_cells": [-50.7, -23.5]}, "400 °C": {"r²SCAN": -12.6, "r²SCAN+rVV10": -12.5, "PBEsol": -11.3, "HSE06": -11.9, "DD-PBE0": -12.0, "r²SCAN's_slowest_and_fastest_cells": [-22.3, -7.2]}}, "by_cell": {"cell 1": {"search": "4 paths that a learned potential proposed, 570 pulls (227 of them drawing together atoms of the film that had lost a bond) and 20 bands met 253 sites and 75 converged saddles, in 28,279 force calls, of which the last 7,395 gained little or nothing.", "barrier_eV": {"r²SCAN": 3.53, "r²SCAN+rVV10": 3.49, "PBEsol": 3.55, "HSE06": 3.51, "DD-PBE0": 3.54}, "r²SCAN": {"lowest_site": {"film's_bonds_changed": {"broken": {"Si–H": 1, "Si–N": 1}, "made": {"N–H": 1}}, "neighbours_Å": "N 2.10, Si 2.21, Si 2.24", "guest's_Bader_charge_e": -1.32, "cell's_moment_μB": 0, "lowest_empty_level": {"over_the_film's_valence_edge_eV": 3.33, "share_on_the_guest": 0.34}, "film's_strain_energy_eV": 2.52, "atoms_within_3.6_Å_of_the_guest_xyz": "N -1.46 -0.40 -1.46; Si -0.79 1.92 0.78; Si 1.54 0.35 1.58; H -1.04 -1.20 -1.93; H -0.07 -1.69 2.45; H 0.35 2.74 1.16; H 1.78 1.01 -2.22; H 0.02 1.63 -2.57; Si -1.28 0.93 -2.61; N -1.70 1.55 2.16; N 0.68 0.65 3.15; H 2.58 2.07 0.39; N 2.63 -1.02 1.86; N 2.63 1.68 1.31; Si -3.13 -0.84 -1.18; N -1.74 3.02 -0.15; H 1.92 -2.95 -0.33"}, "highest_top": {"distance_from_the_lowest_site_Å": 9.1, "film's_bonds_changed_since_then": {"broken": {"N–H": 1}, "made": {"Si–H": 1, "Si–N": 1}}, "neighbours_Å": "N 2.05", "guest's_Bader_charge_e": -0.15, "cell's_moment_μB": 0, "highest_filled_level": {"over_the_film's_valence_edge_eV": 1.42, "share_on_the_guest": 0.69}, "lowest_empty_level": {"over_the_film's_valence_edge_eV": 2.95, "share_on_the_guest": 0.44}, "film's_strain_energy_eV": 0.31, "atoms_within_3.6_Å_of_the_guest_xyz": "N 0.52 -1.94 0.39; H -2.00 -0.95 0.55; H -0.31 -2.28 0.87; H 1.99 1.11 1.39; H 0.91 1.02 -2.41; H -0.18 2.91 0.04; H -2.71 1.03 0.83; Si 0.66 -2.74 -1.19; N -1.76 1.76 -2.03; N -0.73 -2.34 -2.18; Si 3.07 0.12 1.34; Si 1.93 -2.53 1.33; N -1.11 3.26 0.20; N 3.45 -0.32 -0.31; H 0.46 -0.81 3.39; N 2.10 -2.11 -1.98"}, "hops": [{"top_eV": 1.8, "neighbours_at_the_top_Å": "H 1.58, Si 2.26, Si 2.26", "next_site_eV": 0.43, "neighbours_there_Å": "H 1.56, N 1.96, Si 2.31", "guest_moves_Å": 0.2, "film's_largest_move_Å": 3.4}, {"top_eV": 1.71, "top_is": "the highest point of a pull or a band, as no saddle converged", "neighbours_at_the_top_Å": "H 1.64, N 2.03, Si 2.38", "next_site_eV": 0.83, "neighbours_there_Å": "H 1.55, N 1.97, Si 2.29", "guest_moves_Å": 0.5, "film's_largest_move_Å": 2.5, "lesser_sites_passed": 1}, {"top_eV": 3.42, "neighbours_at_the_top_Å": "N 2.12, H 2.14, Si 2.53, Si 3.04", "next_site_eV": 1.68, "neighbours_there_Å": "N 2.00, N 2.07, Si 2.23", "guest_moves_Å": 5.3, "film's_largest_move_Å": 1.4, "lesser_sites_passed": 2}, {"top_eV": 2.79, "neighbours_at_the_top_Å": "N 2.07, Si 2.38, Si 2.47, N 2.54", "next_site_eV": 0.82, "neighbours_there_Å": "H 1.57, H 1.75, Si 2.25", "guest_moves_Å": 3.7, "film's_largest_move_Å": 1.5, "lesser_sites_passed": 3}, {"top_eV": 3.53, "neighbours_at_the_top_Å": "N 2.05", "next_site_eV": 1.28, "neighbours_there_Å": "H 1.54, N 2.08, Si 2.22", "guest_moves_Å": 4.0, "film's_largest_move_Å": 1.6, "lesser_sites_passed": 7}, {"top_eV": 3.18, "top_is": "the highest point of a pull or a band, as no saddle converged", "neighbours_at_the_top_Å": "N 2.01, Si 2.38, N 2.53", "next_site_eV": 2.3, "neighbours_there_Å": "N 2.12, N 2.16, Si 2.29", "guest_moves_Å": 1.7, "film's_largest_move_Å": 1.6}], "film's_bonds_changed_at_the_end": {"broken": {"N–H": 1}, "made": {"Si–H": 1, "Si–N": 1}}, "lasting_change_in_the_film_eV": -1.27}}, "cell 2": {"search": "5 paths that a learned potential proposed, 338 pulls (43 of them drawing together atoms of the film that had lost a bond) and 13 bands met 166 sites and 47 converged saddles, in 15,500 force calls, of which the last 4,091 gained little or nothing.", "barrier_eV": {"r²SCAN": 2.7, "r²SCAN+rVV10": 2.7, "PBEsol": 2.52, "HSE06": 2.49, "DD-PBE0": 2.48}, "r²SCAN": {"lowest_site": {"film's_bonds_changed": {"broken": {"Si–H": 1}}, "neighbours_Å": "H 1.54, Si 2.29, N 2.30", "guest's_Bader_charge_e": -0.61, "cell's_moment_μB": 0, "highest_filled_level": {"over_the_film's_valence_edge_eV": 0.2, "share_on_the_guest": 0.45}, "film's_strain_energy_eV": 2.95, "atoms_within_3.6_Å_of_the_guest_xyz": "H -0.03 1.48 0.41; Si 2.16 0.55 0.49; N -0.20 -2.21 -0.59; H 0.89 -0.42 -2.08; H -1.39 -0.32 2.04; H -2.17 1.54 -0.16; H -1.20 -2.29 -0.79; N -2.52 0.80 -0.76; H 2.67 -0.49 -1.48; Si 0.21 -2.93 0.99; N 1.34 -1.16 -2.65; H -0.64 2.93 1.18; N 3.11 0.22 -0.89; N 2.69 -0.58 1.79; H 2.10 -0.43 2.61; N -1.90 -0.96 2.65; Si 0.73 -2.69 -2.10; N 2.50 2.33 0.73; N 0.37 -2.41 2.64"}, "highest_top": {"distance_from_the_lowest_site_Å": 2.6, "film's_bonds_changed_since_then": {"made": {"Si–H": 1}}, "neighbours_Å": "N 2.06, Si 2.29, N 2.46, N 2.55", "guest's_Bader_charge_e": -0.27, "cell's_moment_μB": 0, "highest_filled_level": {"over_the_film's_valence_edge_eV": 1.14, "share_on_the_guest": 0.7}, "lowest_empty_level": {"over_the_film's_valence_edge_eV": 3.95, "share_on_the_guest": 0.31}, "film's_strain_energy_eV": 1.02, "atoms_within_3.6_Å_of_the_guest_xyz": "N 1.74 -0.40 -1.03; Si 1.86 -1.15 0.69; H -0.01 2.29 -0.62; H 2.24 0.48 -0.86; N -0.15 0.82 2.31; N -1.82 -1.09 1.42; H 0.25 1.72 2.10; Si -1.82 0.56 2.14; N 0.84 -2.60 0.91; N -0.82 2.69 -1.09; N -2.71 0.58 -1.23; Si -0.58 -2.34 1.92; Si -2.34 2.12 -0.43; N 2.14 -0.66 2.36; N -2.33 2.05 1.33; Si 0.80 -0.25 3.28; H 2.60 2.34 -0.03"}, "hops": [{"top_eV": 2.7, "neighbours_at_the_top_Å": "N 2.06, Si 2.29, N 2.46, N 2.55", "next_site_eV": 0.14, "neighbours_there_Å": "H 1.54, Si 2.22, N 2.30, N 2.62", "guest_moves_Å": 5.4, "film's_largest_move_Å": 1.4, "lesser_sites_passed": 5}, {"top_eV": 1.11, "neighbours_at_the_top_Å": "H 1.51, Si 2.22", "next_site_eV": 0.53, "neighbours_there_Å": "H 1.55, H 2.25, Si 2.28, N 2.31", "guest_moves_Å": 1.5, "film's_largest_move_Å": 1.5}, {"top_eV": 2.23, "neighbours_at_the_top_Å": "H 1.56, H 1.95, H 2.26, N 2.30, Si 2.58, N 2.62", "next_site_eV": 1.11, "neighbours_there_Å": "H 1.55, N 2.16, Si 2.22, N 2.28", "guest_moves_Å": 1.8, "film's_largest_move_Å": 2.2, "lesser_sites_passed": 1}, {"top_eV": 2.26, "top_is": "the highest point of a pull or a band, as no saddle converged", "neighbours_at_the_top_Å": "H 1.55, H 1.91, Si 2.13, N 2.28", "next_site_eV": 1.57, "neighbours_there_Å": "H 1.55, Si 2.18, N 2.20, N 2.22, H 2.24", "guest_moves_Å": 1.6, "film's_largest_move_Å": 1.5}, {"top_eV": 2.31, "neighbours_at_the_top_Å": "H 1.59, H 1.61, Si 2.33, N 2.37, Si 3.05", "next_site_eV": 0.64, "neighbours_there_Å": "H 1.54, Si 2.28, N 2.35", "guest_moves_Å": 2.9, "film's_largest_move_Å": 1.5, "lesser_sites_passed": 5}, {"top_eV": 1.99, "top_is": "the highest point of a pull or a band, as no saddle converged", "neighbours_at_the_top_Å": "H 1.50, Si 2.19", "next_site_eV": 0.0, "neighbours_there_Å": "H 1.54, Si 2.29, N 2.30", "guest_moves_Å": 1.8, "film's_largest_move_Å": 1.6, "lesser_sites_passed": 1}], "film's_bonds_changed_at_the_end": "none", "lasting_change_in_the_film_eV": 0.0}}, "cell 3": {"search": "5 paths that a learned potential proposed, 176 pulls (25 of them drawing together atoms of the film that had lost a bond) and 12 bands met 92 sites and 17 converged saddles, in 7,403 force calls, of which the last 3,658 gained little or nothing.", "barrier_eV": {"r²SCAN": 2.71, "r²SCAN+rVV10": 2.72, "PBEsol": 2.79, "HSE06": 2.7, "DD-PBE0": 2.71}, "r²SCAN": {"lowest_site": {"film's_bonds_changed": {"broken": {"Si–H": 1}}, "neighbours_Å": "H 1.55, N 2.21, Si 2.22, N 2.25, Si 2.50", "guest's_Bader_charge_e": -0.67, "cell's_moment_μB": 0, "film's_strain_energy_eV": 3.85, "atoms_within_3.6_Å_of_the_guest_xyz": "H 1.31 0.71 0.43; N -1.55 1.24 0.96; Si 1.13 -1.08 -1.58; N -1.99 -0.65 -0.82; Si -2.00 1.30 -0.73; H -1.16 2.12 1.27; H -0.19 2.57 -1.41; N -0.06 -0.94 -2.93; Si -1.49 -1.61 -2.23; H 2.53 0.24 1.88; H 1.22 -2.53 -1.48; N -1.19 2.59 -1.57; Si -2.81 -1.67 0.39; N -2.61 -1.04 1.95; N 2.72 -0.52 -2.13; Si -2.82 0.61 2.00; N 3.00 -1.91 0.30"}, "highest_top": {"distance_from_the_lowest_site_Å": 5.6, "film's_bonds_changed_since_then": {"made": {"Si–H": 1}}, "neighbours_Å": "H 1.81, N 2.00", "guest's_Bader_charge_e": -0.2, "cell's_moment_μB": 0, "highest_filled_level": {"over_the_film's_valence_edge_eV": 0.48, "share_on_the_guest": 0.71}, "lowest_empty_level": {"over_the_film's_valence_edge_eV": 3.45, "share_on_the_guest": 0.34}, "film's_strain_energy_eV": 0.8, "atoms_within_3.6_Å_of_the_guest_xyz": "H 0.38 1.72 0.40; N 0.55 -1.43 -1.29; H 1.69 1.76 -0.43; H 0.81 -2.25 -0.74; Si -1.27 -1.49 -1.67; N -0.21 2.55 0.67; H 2.17 0.91 1.35; H -1.85 -0.27 2.04; H -1.96 -0.23 -1.97; N -0.46 0.80 3.04; Si 1.71 -0.90 -2.56; N -2.17 -2.44 -0.47; Si -0.70 2.38 2.30; N -2.83 -0.45 1.85; N 2.17 2.64 -0.17; N 2.79 0.33 -1.96; N 2.20 1.39 2.24; H 1.48 -2.39 2.05"}, "hops": [{"top_eV": 0.82, "neighbours_at_the_top_Å": "H 1.54, H 1.63, Si 2.34, N 2.59", "next_site_eV": 0.33, "neighbours_there_Å": "H 1.55, H 1.81, Si 2.25", "guest_moves_Å": 1.8, "film's_largest_move_Å": 1.4, "lesser_sites_passed": 3}, {"top_eV": 2.48, "neighbours_at_the_top_Å": "H 1.94, N 2.16, N 2.32", "next_site_eV": 2.06, "neighbours_there_Å": "N 2.07, H 2.14, N 2.15, H 2.19", "guest_moves_Å": 3.6, "film's_largest_move_Å": 1.5, "lesser_sites_passed": 2}, {"top_eV": 2.71, "neighbours_at_the_top_Å": "H 1.81, N 2.00", "next_site_eV": 1.9, "neighbours_there_Å": "N 2.14, H 2.23, N 2.39", "guest_moves_Å": 1.4, "film's_largest_move_Å": 1.5}, {"top_eV": 2.6, "neighbours_at_the_top_Å": "H 1.56, N 2.61", "next_site_eV": 0.56, "neighbours_there_Å": "H 1.55, H 1.79, Si 2.21, N 2.26", "guest_moves_Å": 2.7, "film's_largest_move_Å": 2.0, "lesser_sites_passed": 2}, {"top_eV": 1.07, "neighbours_at_the_top_Å": "H 1.53, H 2.16, Si 2.23, N 2.23", "next_site_eV": 0.63, "neighbours_there_Å": "H 1.57, N 2.11", "guest_moves_Å": 1.2, "film's_largest_move_Å": 1.8, "lesser_sites_passed": 1}, {"top_eV": 2.12, "neighbours_at_the_top_Å": "H 1.75, H 2.08, N 2.12, N 2.39", "next_site_eV": 1.42, "neighbours_there_Å": "N 2.10, N 2.10, H 2.15, Si 2.39", "guest_moves_Å": 1.7, "film's_largest_move_Å": 1.3}], "film's_bonds_changed_at_the_end": {"made": {"Si–H": 1}}, "lasting_change_in_the_film_eV": 0.0}}, "cell 4": {"search": "4 paths that a learned potential proposed, 895 pulls (284 of them drawing together atoms of the film that had lost a bond) and 23 bands met 323 sites and 80 converged saddles, in 36,466 force calls, of which the last 14,130 gained little or nothing.", "barrier_eV": {"r²SCAN": 4.72, "r²SCAN+rVV10": 4.68, "PBEsol": 4.12, "HSE06": 4.59, "DD-PBE0": 4.61}, "r²SCAN": {"lowest_site": {"film's_bonds_changed": {"broken": {"Si–N": 3, "Si–H": 1}, "made": {"Si–N": 2}}, "neighbours_Å": "H 1.56, N 2.12, Si 2.30, Si 2.32", "guest's_Bader_charge_e": -0.71, "cell's_moment_μB": 0, "lowest_empty_level": {"over_the_film's_valence_edge_eV": 3.01, "share_on_the_guest": 0.31}, "film's_strain_energy_eV": 4.08, "atoms_within_3.6_Å_of_the_guest_xyz": "H -0.92 -0.91 -0.88; N 1.21 1.38 1.07; Si 1.75 -1.06 -1.05; Si -0.39 1.74 -1.48; N 0.49 -2.29 1.92; N -1.95 -1.56 1.85; H -2.59 -1.34 1.09; N -0.19 3.12 -0.44; N 3.11 -0.23 -0.45; H -1.81 1.73 -1.94; Si 1.23 2.92 0.53; N 0.25 0.28 3.19; N 1.80 -0.70 -2.68; Si 1.62 1.18 2.67; N 1.79 -2.81 -0.67; N 0.68 1.79 -2.84; Si -1.04 -2.95 1.55"}, "highest_top": {"distance_from_the_lowest_site_Å": 6.9, "film's_bonds_changed_since_then": {"broken": {"Si–N": 2, "Si–H": 1}, "made": {"Si–N": 3, "Si–H": 1}}, "neighbours_Å": "H 1.58, N 2.17", "guest's_Bader_charge_e": -0.33, "cell's_moment_μB": 0, "highest_filled_level": {"over_the_film's_valence_edge_eV": 0.87, "share_on_the_guest": 0.68}, "lowest_empty_level": {"over_the_film's_valence_edge_eV": 2.59, "share_on_the_guest": 0.17}, "film's_strain_energy_eV": 4.19, "atoms_within_3.6_Å_of_the_guest_xyz": "H 1.03 -0.14 1.19; N -1.60 0.24 -1.44; H 1.71 -1.38 0.57; H 0.77 1.56 1.69; Si -2.90 -0.14 -0.28; H 2.12 1.88 -0.82; N 2.15 -2.07 -0.06; Si -1.11 -0.93 -2.63; Si 1.62 -1.93 -1.67; N 0.93 2.54 1.46; N -0.16 2.71 -1.53; N 0.01 -2.22 -2.27; Si 0.07 3.19 0.14; H -2.82 -1.51 0.23; Si -1.59 1.93 -2.04; H -1.58 -3.00 -0.19; N -3.31 1.03 0.90"}, "hops": [{"top_eV": 3.59, "neighbours_at_the_top_Å": "N 2.03, Si 2.32, Si 2.43", "next_site_eV": 1.96, "neighbours_there_Å": "H 1.55, N 2.31, Si 2.34, Si 2.38, N 2.63", "guest_moves_Å": 0.9, "film's_largest_move_Å": 3.4, "lesser_sites_passed": 2}, {"top_eV": 3.93, "neighbours_at_the_top_Å": "H 1.58, Si 2.23, N 2.27", "next_site_eV": 1.93, "neighbours_there_Å": "H 1.55, N 2.23, Si 2.29, Si 2.33, N 2.43", "guest_moves_Å": 1.8, "film's_largest_move_Å": 0.9, "lesser_sites_passed": 4}, {"top_eV": 4.5, "neighbours_at_the_top_Å": "H 1.53, H 1.55, N 2.25, N 2.52", "next_site_eV": 3.02, "neighbours_there_Å": "H 1.52, H 1.55, N 2.26, Si 2.30, N 2.40", "guest_moves_Å": 0.9, "film's_largest_move_Å": 2.5, "lesser_sites_passed": 3}, {"top_eV": 4.37, "top_is": "the highest point of a pull or a band, as no saddle converged", "neighbours_at_the_top_Å": "H 1.57, H 2.13, Si 2.25, N 2.26", "next_site_eV": 2.82, "neighbours_there_Å": "H 1.57, N 2.20, Si 2.23, N 2.28, Si 2.55", "guest_moves_Å": 2.5, "film's_largest_move_Å": 3.2}, {"top_eV": 4.56, "top_is": "the highest point of a pull or a band, as no saddle converged", "neighbours_at_the_top_Å": "H 1.59, H 1.85, Si 2.16, N 2.60", "next_site_eV": 2.5, "neighbours_there_Å": "H 1.59, H 1.70, H 1.72, Si 2.21", "guest_moves_Å": 1.9, "film's_largest_move_Å": 1.8}, {"top_eV": 4.72, "neighbours_at_the_top_Å": "H 1.58, N 2.17", "next_site_eV": 3.76, "neighbours_there_Å": "H 1.59, H 1.99, N 2.17, Si 2.44", "guest_moves_Å": 8.7, "film's_largest_move_Å": 5.9, "lesser_sites_passed": 10}], "film's_bonds_changed_at_the_end": {"broken": {"Si–N": 2, "Si–H": 1}, "made": {"Si–N": 4, "Si–H": 1}}, "lasting_change_in_the_film_eV": 0.28}}}, "run_times": ["further relaxations at one charge, in r²SCAN at the searches' cutoff, in our DFT code, 4 runs (133 atoms): 64 to 79 s each on one H100.", "a stretch of the search for hops, in r²SCAN at the searches' cutoff, in our DFT code, 10 runs (133 atoms): 368 to 1,968 s each on one H100.", "searches for saddles and their ends with a learned potential, and not DFT, 8 runs (133 atoms): 200 to 379 s each on one shared H100.", "saddles from proposed paths, in r²SCAN at the searches' cutoff, in our DFT code, 4 runs (133 atoms): 65 to 111 s each on one H100.", "bands that could complete a lower chain, in r²SCAN at the searches' cutoff, in our DFT code (133 atoms): 35 s on one H100.", "single points in r²SCAN, with the search for lower states, in our DFT code, 15 runs (132 to 133 atoms): 38 to 664 s each on 8 vCPUs (AMD EPYC 9755, Intel Xeon 6975P-C, Intel Xeon Platinum 8488C).", "single points in r²SCAN, then r²SCAN+rVV10, then PBEsol, with the search for lower states, in our DFT code, 11 runs (133 atoms): 132 to 369 s each on 8 vCPUs (AMD EPYC 9755, Intel Xeon Platinum 8259CL, Intel Xeon Platinum 8488C).", "single points in HSE06, then DD-PBE0, with the search for lower states, in our DFT code, 11 runs (133 atoms): 26 to 41 s each on one H100.", "relaxations of the film with the guest taken out, in r²SCAN at the searches' cutoff, in our DFT code, 4 runs (132 atoms): 160 to 407 s each on 4 vCPUs (AMD EPYC 9755)."]}